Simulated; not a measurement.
{"formula": "YRhCu", "space_group": "Cmcm", "property": "relaxed structure and formation energy", "method": {"name": "r²SCAN", "program": "dft", "known_error": "On alloys and other crystals with few anions or none in our tests, it missed measured formation enthalpies by 0.05 eV per atom and volumes by 1.5% on average. Its competing phases and elements may have used any of our builds. Put on one zero, their energies agreed within 0.13 meV per atom in nine of ten, but about one magnetic run in fifty ended in another state."}, "notes": ["A learned potential took the relaxation's first steps, and DFT finished it. No distortion of lower symmetry was looked for, except any that an order of spins or orbitals brings, so the crystal may be unstable against one.", "The hull is built from a list of measured and predicted phases of these elements, in the same method. Most of those were relaxed by a learned potential and then loosely by DFT, which in a few left the potential's cell as it was.", "In our tests the cohesive energies of 22 transition metals missed by 0.4 eV per atom on average, and a compound carries its elements' errors in proportion.", "The states at the Fermi level are averaged over about 0.1 eV.", "The formation energy is relative to hcp Y (ferromagnetic in r²SCAN, unlike the real metal; the moments lower that metal by about 40 meV per Y atom), fcc Rh and fcc Cu.", "Our list of phases has no other structure of this formula, so none was compared."], "structure": {"cell": {"a": 4.152, "b": 9.631, "c": 5.341}, "sites": [["Y", "4c", 0, 0.2977, 0.25], ["Rh", "4c", 0, 0.5894, 0.25], ["Cu", "4a", 0, 0, 0]], "relaxed_in": "r²SCAN", "before_relaxation": {"source": "a calculated one from the Alexandria database", "space_group": "Cmcm", "cell": {"a": 4.201, "b": 9.719, "c": 5.381}, "sites": [["Y", "4c", 0, 0.2972, 0.25], ["Rh", "4c", 0, 0.5903, 0.25], ["Cu", "4a", 0, 0, 0]]}}, "values": {"formation_energy_eV_per_atom": -0.548, "energy_above_hull_meV_per_atom": 47, "cohesive_energy_eV_per_atom": 5.03, "band_gap_eV": 0.0, "states_at_fermi_level_per_eV_per_atom": 0.44, "unenhanced_sommerfeld_coefficient_mJ_per_K2_per_mol_of_atoms": 1.04, "density_g_per_cm3": 7.94, "volume_Å3_per_atom": 17.8, "magnetic_order": "none", "dimensions_of_bonding": 3, "is_polar": false, "nearest_neighbours_Å": {"Rh–Cu": 2.61, "Y–Rh": 2.81}, "neighbours": {"Y": "5 Rh (1 at 2.81, 2 at 2.88 and 2 at 2.89 Å), 6 Cu (4 at 3.14 and 2 at 3.16 Å) and 4 Y at 3.51 Å", "Rh": "4 Cu at 2.61 Å and 5 Y (1 at 2.81, 2 at 2.88 and 2 at 2.89 Å)", "Cu": "4 Rh at 2.61 Å, 2 Cu at 2.67 Å and 6 Y (4 at 3.14 and 2 at 3.16 Å)"}, "shortest_distances_of_other_pairs_Å": {"Rh–Rh": 3.18}, "lowest_mixture_of_other_formulas": [{"formula": "YRh", "space_group": "Pm-3m", "share_of_atoms": 0.5, "formation_energy_eV_per_atom": -0.874, "structure_is_from": "the Materials Project"}, {"formula": "YRhCu4", "space_group": "Cmmm", "share_of_atoms": 0.5, "formation_energy_eV_per_atom": -0.317, "structure_is_by_analogy": true}], "energy_above_that_mixture_meV_per_atom": 47}, "notes_on_the_results": {"notes": ["No lower state came from starting with parallel or opposed spins."]}, "run_times": {"relaxation_and_ground_state": ["The learned potential PET-MAD, first guess at the structure, which DFT may not use (6 atoms): 14 s on 4 vCPUs (AMD EPYC).", "r²SCAN single point, 10 runs: from 8 s (6 atoms, 96 k-points, spin-polarised) to 34 s (12 atoms, 160 k-points, spin-polarised, light settings) on 4 vCPUs (AMD EPYC), summing to 2.7 min.", "r²SCAN single point, 2 runs (12 atoms, 210 k-points, spin-polarised, light settings): 11 to 17 s each on 16 vCPUs (AMD EPYC).", "r²SCAN relaxation (6 atoms, 384 k-points, 6 steps): 30 s on 4 vCPUs (AMD EPYC).", "r²SCAN single point with band energies (6 atoms, 384 k-points, bands at 333 k-points): 8 s on 16 vCPUs (AMD EPYC).", "Together these used 23 vCPU-minutes."]}}